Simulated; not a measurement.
{"fragment": "SiH3CH3", "formula": "SiCH6", "covered_by": "Ti*, 24 in the cell, or 17.6 a nm²", "face": "C54-TiSi₂(111)", "about": "Part of a network of reactions for the thermal atomic layer deposition of TiSi2 on itself. The slab was cut from the crystal at rev-vdW-DF2's lattice (a = 4.805, b = 8.267, c = 8.541 Å), and is 6.9 Å thick, with its lowest 42% of atoms held and Si outermost. In rev-vdW-DF2 it had the lowest surface energy of 26 endings of 9 low-index faces that aren't polar, each in its smallest cell, at chemical potentials midway between those of the film's equilibria with its two neighbouring solids. In rev-vdW-DF2's tests of this slab with Cl, CO and an adatom, a finer k-mesh than the energies' moved an energy of adsorption by up to 0.01 eV (1.1%), a wider cell (where the site was the same) by 0.006 eV (0.5%), and more held layers by 0.04 eV (3.5%), where the percentages are of those energies' mean size. The film is taken to be this form of the crystal, though it may grow in another, or be amorphous.", "method": "Plane-wave PAW DFT in our DFT code. rev-vdW-DF2 made the structures and vibrations, from starts that learned potentials proposed, and r²SCAN+rVV10, optB88-vdW and RPBE are single points on those structures. optB88-vdW is close kin to rev-vdW-DF2, so their agreement shows little. RPBE has no dispersion, so it binds large fragments too weakly, to the slab and to each other. A star marks what is adsorbed. Energies are electronic, with no zero-point energy unless they say so. PET-MAD ran with D3 dispersion. The slab is Ti24Si48, with its lowest 30 atoms held, in a cell of 1.36 nm² by 27.5 Å, with a dipole correction. Its k-mesh is 2×2 shifted for structures and 3×3 for energies, which are extrapolated from a Gaussian smearing of 0.2 eV. Each energy had a search for lower electronic states. rev-vdW-DF2's also tested for a magnet, and the other methods have spin only where it found one. In a bond or a structure the slab's atoms are marked (s) and the layer's (l), and z is from the slab's highest atom under the layer alone. Atoms count as bonded within 1.22 times the sum of their covalent radii plus 0.1 Å, and hollows of different stacking aren't told apart. Wavenumbers are with the slab held still, so by the reduced mass the stretch of a bond to one of its atoms is too low, by up to about half where that atom is much the lighter. The layer is held still too, so the stretch of a heavy atom's bond to one of its light atoms can be several times too low. The layer serves as the surface. Its atoms stay near their places in the lowest arrangement found in which all touch the slab, and none of the slab's moves by over about 1.8 Å. Each energy is taken against that layer alone. Whatever the equation names is added to the whole layer. Whether such a layer would form, or last at a process's temperature, isn't tested here.", "the_layer_alone_in_rev-vdW-DF2": {"copies_by_their_bonds": {"Ti to 2 Si": 6, "Ti to 1 Si": 6, "Ti to 4 Si and 2 Ti": 6, "Ti to 3 Si and 1 Ti": 6}, "contacts_of_bonding_length_between_copies": {"Ti–Ti": 78}, "it_rebuilds_the_face": "It moves atoms of the slab by up to about 0.9 Å."}, "known_errors": ["Against 9 binding energies of H, O and small molecules on Ru, Rh and Ir, derived from measurements, the mean absolute error was 0.33 eV (29% of the mean size) in rev-vdW-DF2, 0.49 (43%) in r²SCAN+rVV10, 0.33 (29%) in optB88-vdW and 0.29 (25%) in RPBE. In rev-vdW-DF2, all of them were too strong. RPBE's error is mostly that of NH₃ and two alkanes, which it binds too weakly or not at all. In rev-vdW-DF2, 7 differences between them of over 0.2 eV (0.61 on average) were 25% off, and 100% had the right sign. So rev-vdW-DF2 missed our pass mark (0.2 eV and 25%, with differences under 50% off and 85% right in sign). Trends between faces are barely tested. No measured case had a halogen, a precursor or a large ligand, or was on Mo or a compound.", "That check is of clean faces. Among spectators only two values were checked, water's binding among O on Ru and CO's barrier to burning among O on Rh (with 0.44 of a layer, against the measured 0.5), and the mean absolute error was 0.18 eV (20% of the mean size) in rev-vdW-DF2, 0.33 (37%) in r²SCAN+rVV10, 0.18 (21%) in optB88-vdW and 0.27 (30%) in RPBE. These are too few for a pass.", "A lower arrangement may exist. A fragment that is no step's reactant has seldom had such a start.", "Of 161 random states and tops on covered faces, a search twice as long from another seed found one lower by over 0.1 eV for 29 (18%), by 1.12 eV at most, and only a higher one for 25. It found one for 1 of the 2 that had none.", "In 14 random cases with no spin in the narrower cells, VASP's r²SCAN+rVV10 gave the saddles' heights over their two ends within 0.008 eV of this program's on average (1.0% of their mean size), and 0.04 eV at worst."], "search": "The learned potential PET-MAD relaxed 40 starts, and then 16 changes to the lowest. The starts brought the free molecule down onto the layer, and as that could bond its centre to the surface, 24 more were docked. Another learned potential relaxed the lowest again, with more starts. DFT relaxed 6 of the proposed structures. The given state is from one that was taken from the path of a step.", "reaction": "SiH3CH3(g) → SiH3CH3*", "its_energy_eV": {"covered": {"rev-vdW-DF2": -2.21, "r²SCAN+rVV10": -2.35, "optB88-vdW": -2.12, "RPBE": -1.4, "range": "0.95 eV, 47% of their mean size (0.23 eV without RPBE)", "signs": "agree"}, "clean": {"rev-vdW-DF2": -0.43, "r²SCAN+rVV10": -0.45, "optB88-vdW": -0.43, "RPBE": 0.19}}, "rise_from_the_clean_face_eV": {"rev-vdW-DF2": -1.78, "r²SCAN+rVV10": -1.9, "optB88-vdW": -1.69, "RPBE": -1.59, "range": "0.31 eV, 18% of their mean size (0.21 eV without RPBE)", "signs": "agree"}, "in_rev-vdW-DF2": {"bonded": "Si to 4 Ti; H to 2 Ti; H to 1 Ti (×2)", "bonded_on_the_clean_face": "Si to 1 Ti; H to 1 Ti", "bonds_to_the_slab_Å": {"Si5–Ti(l)": [2.52, 2.55, 2.62, 2.84], "H6–Ti(l)": [1.92, 1.95], "H7–Ti(l)": [1.95], "H8–Ti(l)": [2.0]}, "own_bonds_Å": {"C1–H2": 1.1, "C1–H3": 1.1, "C1–H4": 1.11, "C1–Si5": 1.91, "Si5–H6": 1.88, "Si5–H7": 1.66, "Si5–H8": 1.61}, "bader_charge_e": "not given, as its basins were doubtful", "work_function_eV": {"the_layer_alone": 3.52, "with_it": 3.52}, "moment_of_the_cell_μB": {"the_layer_alone": 4.54, "with_it": 0.11}, "wavenumbers_cm-1": "95 108 129 190 245 290 459 618 657 689 713 748 934 1080 1163 1174 1242 1295 1370 1405 1515 2846 2962 3018", "sum_of_the_atoms_moments_without_their_signs_μB": {"about": "Some moments are opposed, so a change in the cell's moment may be one of their order.", "the_layer_alone": 5.0, "with_it": 4.2}, "structure_Å": "C1 0.00 0.00 5.07; H2 -0.99 0.38 5.35; H3 0.43 -0.54 5.92; H4 0.65 0.89 4.91; Si5 -0.15 -1.16 3.56; H6 -1.82 -0.72 2.81; H7 1.32 -1.93 3.64; H8 -1.06 -2.31 4.22; Ti(l) 1.35 -1.91 1.69; Ti(l) 0.96 1.20 2.45; Ti(l) -2.03 -2.64 2.51; Ti(l) -0.80 -0.49 1.19"}, "notes": ["SiH3CH3* is bound differently on the clean face (Si to 1 Ti; H to 1 Ti), so the two faces' values are of unlike states."], "doubts": ["Some of these results are doubtful; see the notes after them."], "notes_on_the_results": {"doubts": ["SiH3CH3* had the program's warning on its electronic state: changed order.", "In rev-vdW-DF2 4 of 6 starts of SiH3CH3* didn't stay as they were. The lowest of those became SiH2CH3* + H*, 0.28 eV below the given state, which may be short-lived.", "On PET-MAD 28 of 40 starts of SiH3CH3* broke up, so it may split as it lands. Its state is only the lowest that stayed whole."]}, "run_times": ["a search for a fragment's layers with the learned potential PET-MAD (104 atoms): 3,936 s on 16 vCPUs (AMD EPYC).", "anneals by molecular dynamics, and relaxations with a learned potential, and not DFT (96 atoms): 111 s on one shared H100.", "relaxations with a learned potential, and not DFT, 2 runs (96 to 104 atoms): 1 to 8 s each on one shared H100.", "rev-vdW-DF2 relaxation of a slab in our DFT code, 10 runs (96 to 104 atoms): 233 to 3,614 s each on 16 vCPUs (AMD EPYC, Intel Xeon).", "rev-vdW-DF2 single point on a slab in our DFT code, with a search for lower electronic states, 3 runs (96 atoms): 186 to 1,286 s each on 16 vCPUs (AMD EPYC).", "a search for a fragment's poses with the learned potential PET-MAD (104 atoms): 525 s on 16 vCPUs (Intel Xeon).", "r²SCAN+rVV10 single point on a slab in our DFT code, with a search for lower electronic states (96 atoms): 538 s on 16 vCPUs (AMD EPYC).", "optB88-vdW single point on a slab in our DFT code, with a search for lower electronic states (96 atoms): 367 s on 16 vCPUs (AMD EPYC).", "RPBE single point on a slab in our DFT code, with a search for lower electronic states (96 atoms): 251 s on 16 vCPUs (AMD EPYC).", "rev-vdW-DF2 single point on a slab in our DFT code, with a search for lower electronic states (104 atoms): 672 s on 32 vCPUs (AMD EPYC).", "rev-vdW-DF2 force constants of an adsorbate by finite differences in our DFT code, 2 runs (104 atoms): 1,016 to 2,968 s each on 16 vCPUs (AMD EPYC, Intel Xeon).", "r²SCAN+rVV10 single point on a slab in our DFT code, with a search for lower electronic states (104 atoms): 402 s on 32 vCPUs (AMD EPYC).", "optB88-vdW single point on a slab in our DFT code, with a search for lower electronic states (104 atoms): 188 s on 32 vCPUs (AMD EPYC).", "RPBE single point on a slab in our DFT code, with a search for lower electronic states (104 atoms): 220 s on 32 vCPUs (AMD EPYC)."]}